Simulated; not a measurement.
{"formula": "Y2RhCuGa4", "space_group": "Amm2", "property": "Bader charges", "method": {"name": "r²SCAN, with Bader's analysis of the density", "program": "our DFT code", "known_error": "In our tests on over 100 crystals, our DFT code's and VASP's mean charges of an element differed by 0.01 e in the median, and by about 0.3 e at most, in perchlorates, where our DFT code's match a calculation with all the electrons."}, "notes": ["Sites are numbered by element in the order of the structure's list, and are given only where an element's atoms differ by 0.05 e or more.", "A Bader charge is not an oxidation state: in a salt it's usually smaller, and in an alloy it also counts how the atoms share the space.", "Our own script averages the atoms' charges, and gives any maximum of the density on a bond between two like atoms of a non-metal or metalloid to those atoms.", "Electrons between the atoms, as in an electride, count as an atom's unless the density has a maximum there."], "values": {"mean_charges_e": {"Y": 1.65, "Rh": -1.3, "Cu": -0.71, "Ga": -0.33}, "charges_of_unlike_sites_e": {"Y1": 1.69, "Y2": 1.62, "Ga1": -0.25, "Ga2": -0.4}, "mean_basin_volumes_Å3": {"Y": 15.4, "Rh": 21.6, "Cu": 16.7, "Ga": 18.4}}, "structure": {"cell": {"a": 6.649, "b": 4.241, "c": 10.113}, "sites": [["Y", "2a", 0, 0, 0], ["Y", "2b", 0.5, 0, 0.1599], ["Rh", "2a", 0, 0, 0.2853], ["Cu", "2b", 0.5, 0, 0.872], ["Ga", "4c", 0.1974, 0, 0.7149], ["Ga", "4c", 0.3081, 0, 0.4445]], "relaxed_in": "r²SCAN", "starting_structure": "a calculated one from the Open Quantum Materials Database"}, "ground_state": {"method": "r²SCAN", "program": "our DFT code", "energy_above_hull_meV_per_atom": 9, "magnetic_order": "none"}, "run_times": {"this_property": ["Our DFT code, r²SCAN single point with Bader charges (8 atoms, 600 k-points): 60 s on 4 vCPUs (AMD EPYC)."]}}